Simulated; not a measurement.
{"formula": "Li4Ca(BO3)2", "space_group": "Pnnm", "property": "point defect", "of": {"defect": "Yb on Ca's site"}, "method": {"name": "r²SCAN supercell at one k-point, searched from several starting structures in PBEsol, corrected for its size, and set against HSE06's band edges", "program": "VASP 6.6.1, with our DFT code for the band edges and the permittivity, and pydefect 0.10.1 for the correction", "known_error": "Levels of a 4f shell weren't checked against measurement, but in r²SCAN Eu's lay 1.1 and 2.9 eV nearer the valence band, in two crystals, than an empirical model of spectra puts them; formation energies were 0.5 eV off for Schottky and Frenkel pairs, nearly all in halides, and a like calculation of neutral oxygen vacancies was 0.8 eV off."}, "notes": ["Charges from +2 to −2 were calculated, in a supercell of 104 atoms whose images lie 10.6 Å apart. There, at one mean-value k-point, away from Γ, VASP relaxed 15 defect structures with PBEsol, and then, with r²SCAN, the best at each charge that the defect held. A relaxation stops, often at its first step in the second functional, once it is predicted to gain under 4 meV more in the first or 8 meV in the second, and that gain is counted. One that runs out of steps may have up to 50 meV left. The size correction (after Kumagai and Oba) uses a static permittivity of 5.6 to 11.6 by axis.", "An electron that might trap itself beside it wasn't sought. Only the nearest neighbours are listed, so longer bonds may be left out.", "The remaining notes are on the crystal's structure and ground state.", "The gap in r²SCAN is typically 20 to 30% too narrow, by our tests."], "caution": "Some of these results are doubtful; see the notes after them.", "structure": {"cell": {"a": 8.055, "b": 9.211, "c": 3.464}, "sites": [["Li", "4g", 0.169, 0.4523, 0], ["Li", "4g", 0.4854, 0.8019, 0], ["Ca", "2a", 0, 0, 0], ["B", "4g", 0.2274, 0.7098, 0], ["O", "4g", 0.0711, 0.6499, 0], ["O", "4g", 0.2526, 0.8584, 0], ["O", "4g", 0.3647, 0.6188, 0]], "relaxed_in": "r²SCAN", "starting_structure": "a calculated one from the Materials Project"}, "values": {"stable_charges": null, "transition_levels": null, "formation_energy_with_fermi_level_at_valence_band_top_eV": null, "formation_energy_with_fermi_level_in_mid_gap_eV": null}, "ground_state": {"method": "r²SCAN", "program": "our DFT code", "energy_above_hull_meV_per_atom": 0, "magnetic_order": "none"}, "notes_on_the_results": {"notes": ["The band edges are HSE06's, by our DFT code, 6.7 eV apart. Aligned by the mean electrostatic potential, HSE06's valence-band top lies 0.86 eV below r²SCAN's, and its conduction-band bottom 0.32 eV above r²SCAN's, whose gap is 5.50 eV with the supercell's settings. Unless it is said below, a deep level stays put while those edges move, so its depth changes by that edge's shift.", "The defect's levels aren't settled, since at a charge of +2 and +1 a run didn't finish or didn't settle.", "The study goes on without counting those runs of the defect, so none of the numbers below is settled. That leaves no calculated state at a charge of +2, though one there may be stable. It may lie far lower, so any formation energy below may be far too high, and any charge beyond those that were calculated is a guess. As the Fermi level rises through the gap, the defect's charge goes from +1 to 0. (+1/0) lies 4.00 eV above the valence-band top and 2.68 eV below the conduction-band bottom.", "At a charge of 0, it has 6 O at 2.31 to 2.43 Å, where Ca had 6 O at 2.32 to 2.42 Å. At a charge of +1, with one unpaired electron and 93% of the atoms' spin on one Yb, it has 6 O at 2.20 to 2.33 Å, where Ca had 6 O at 2.32 to 2.42 Å.", "Formation energy, not settled: −0.43 eV with the Fermi level in mid-gap (−3.78 eV at the valence-band top and 0.23 eV at the conduction-band bottom), under the conditions of growth that favour the defect most, with chemical potentials, counted from the elements at 0 K, of −2.30 eV for Yb and −2.58 eV for Ca, in equilibrium with solid Li₃BO₃ from the Materials Project, solid YbB₆ from the Materials Project, solid LiBO₂ from the Materials Project and solid Yb₅O(BO₃)₃ (structure by analogy). Where the energy is below zero, the defect would form until it had moved the Fermi level.", "At a charge of 0 the defect can capture a hole from the valence-band top, which frees 4.00 eV. Its luminescence isn't settled, since its levels aren't, so these numbers are only for information. The atoms then move, by 1.7 amu^½ Å in mass-weighted distance, and give 1.08 eV to phonons, so the emission peaks at 2.93 eV. Of that relaxation, 0.50 eV is the correction for the cell's size, mostly for the ions' polarisation beyond it. The motion and its forces are only those within the cell. By the forces that set off that motion, the phonons' mean energy is 84 meV, and so the Huang–Rhys factor is 13. That makes the band 0.71 eV wide at half its height in the cold, and 0.74 eV at 300 K. The two states' parabolas cross 2.0 eV up, which is the classical barrier to capture without light. Any error in HSE06's gap passes into these energies.", "At a charge of +2 and +1 at least one starting structure didn't settle, or rearranged the whole cell, and is left out. Where Yb has a partly filled d or f shell, its levels are less sure, since r²SCAN misplaces such a shell. Spin–orbit coupling is left out, though it is strong in the f shell of Yb."]}, "run_times": {"this_property": ["Our DFT code, r²SCAN single point (26 atoms, 40 k-points): 9 s on 4 vCPUs (Intel Xeon).", "Our DFT code, HSE06 single point with band energies (26 atoms, 24 k-points, bands at 1 k-point): 60 s on 16 vCPUs (Intel Xeon).", "Our DFT code, r²SCAN single point with band energies (26 atoms, 108 k-points, bands at 4 k-points): 11 s on 4 vCPUs (Intel Xeon).", "Our DFT code, r²SCAN DFPT Γ-point phonons, permittivity and Born charges with their ground state (26 atoms, 40 k-points, further k-points of its own for the field's response): 39 s on 16 vCPUs (AMD EPYC).", "pydefect, finite-size charge corrections, 11 runs: 2 to 3 s each on 4 vCPUs, summing to 25 s.", "Its runs, timed or not, include those on the perfect crystal, and any on an element, but not those behind its hull of competing phases."]}}